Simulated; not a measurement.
{"formula": "Ba6IrP2Br3", "space_group": "C2/m", "property": "lattice thermal conductivity", "of": {"temperature_K": 300}, "method": {"name": "the phonons' Boltzmann equation with three-phonon, four-phonon and isotope scattering, and wave-like tunnelling between branches, on forces from r²SCAN+rVV10", "program": "The DFT code, phono3py 4.13 and FourPhonon 1.3, with our own scripts for the force constants", "known_error": "In our test of r²SCAN near 300 K on 44 crystals that are bonded in three dimensions, it lay typically 13% above single crystals' measured values and 50% above polycrystals', and one in ten was off by a factor of 2."}, "notes": ["The crystal is taken as perfectly ordered, and any mixing of its elements on one kind of site, as in a solid solution, would usually lower the conductivity, and greatly if their masses differ widely.", "The conductivity is a mean over directions, for the perfect lattice as it is at 0 K, whether or not that survives to this temperature.", "The force constants were fitted to the forces in 118 randomly displaced supercells, with Born charges found by perturbation theory with r²SCAN.", "The strongest bonds set the cubic forces' share, which says little of a loosely held atom.", "The carriers' medians are weighted by the heat that each mode carries, and that of the free path needn't be the product of the other two. These medians follow whichever modes still carry the heat, so more scattering can raise them.", "Branches are counted from the lowest at each wavevector.", "The phonons' mesh has 810 wavevectors, and a listed mode's share of the heat is that of all its equivalent wavevectors together. The modes nearest Γ also stand for the longer waves that the mesh misses, so their shares, and those of the lowest frequencies, depend on the mesh. The four-phonon rates are sampled at random, so the lifetime and share of a mode that is scattered mostly that way can be far off.", "Tunnelling between branches is in the conductivity, and is left out of the shares of the heat and of the medians.", "An element's sites are numbered in the order in which the structure lists them.", "Wavevectors q are in the reciprocal axes of the conventional cell.", "The values leave out spin–orbit coupling.", "The remaining notes are on the crystal's structure and ground state.", "In our tests on compounds of Rh, Ir, Pd, Pt or Au with oxygen or a halogen, the gap in r²SCAN+rVV10 was typically 30 to 50% narrower than HSE06's, which may itself be too wide."], "values": {"conductivity_W_per_m_K": 1.4, "conductivity_by_axis_W_per_m_K": {"a": 1.7, "b": 1.5, "c": 1.1}, "principal_conductivities_W_per_m_K": [1.0, 1.5, 1.7], "isotopically_pure_conductivity_W_per_m_K": 1.4, "conductivity_in_100_nm_grains_W_per_m_K": 1.1, "conductivity_by_axis_within_one_100_nm_grain_W_per_m_K": {"a": 1.3, "b": 1.2, "c": 0.89}, "frequency_below_which_heat_is_carried_in_100_nm_grains_cm-1": {"50%": 43, "90%": 92}, "percent_of_heat_by_the_lowest_three_branches_in_100_nm_grains": 58, "lattice_thermal_diffusivity_mm2_per_s": 1.2, "isochoric_heat_capacity_MJ_per_m3_K": 1.13, "heat_carriers": {"median_free_path_nm": 19, "median_speed_km_per_s": 1.4, "median_lifetime_ps": 13, "percent_of_heat_capacity_that_carries_half_the_heat": 2.5}, "frequency_below_which_heat_is_carried_cm-1": {"50%": 36, "90%": 80}, "percent_of_heat_by_frequency_cm-1": {"0 to 20": 19, "20 to 40": 36, "40 to 60": 27, "60 to 80": 8, "80 to 100": 4, "100 to 120": 2, "over 120": 5}, "percent_of_heat_by_branch": {"1": 23, "2": 20, "3": 22, "4": 5, "5": 7, "6": 6, "7 to 36": 18}, "modes_that_carry_the_most_heat": [{"branch": 3, "at": "q = (1/9, 0, 0)", "equivalent_wavevectors": 2, "frequency_cm-1": 16, "speed_km_per_s": 3.2, "lifetime_ps": 60, "percent_of_heat": 2.1}, {"branch": 1, "at": "q = (1/9, 0, −1/9)", "equivalent_wavevectors": 2, "frequency_cm-1": 9, "speed_km_per_s": 1.6, "lifetime_ps": 190, "percent_of_heat": 1.7}, {"branch": 1, "at": "q = (0, 1/5, 1/9)", "equivalent_wavevectors": 4, "frequency_cm-1": 11, "speed_km_per_s": 1.7, "lifetime_ps": 82, "percent_of_heat": 1.4}, {"branch": 3, "at": "q = (0, 1/5, 0)", "equivalent_wavevectors": 2, "frequency_cm-1": 17, "speed_km_per_s": 3.4, "lifetime_ps": 32, "percent_of_heat": 1.3}, {"branch": 3, "at": "q = (0, 0, 1/9)", "equivalent_wavevectors": 2, "frequency_cm-1": 14, "speed_km_per_s": 2.9, "lifetime_ps": 42, "percent_of_heat": 1.1}, {"branch": 3, "at": "q = (1/9, 1/5, −1/9)", "equivalent_wavevectors": 4, "frequency_cm-1": 24, "speed_km_per_s": 3.1, "lifetime_ps": 20, "percent_of_heat": 1.1}, {"branch": 1, "at": "q = (0, 1/5, 0)", "equivalent_wavevectors": 2, "frequency_cm-1": 8, "speed_km_per_s": 1.6, "lifetime_ps": 120, "percent_of_heat": 1.1}, {"branch": 2, "at": "q = (1/9, 0, −1/9)", "equivalent_wavevectors": 2, "frequency_cm-1": 9, "speed_km_per_s": 1.6, "lifetime_ps": 130, "percent_of_heat": 1.1}], "heat_capacity_weighted_anharmonic_linewidth_percent_of_frequency": 1.7, "cubic_forces_at_classical_thermal_displacements_percent_of_harmonic": 20, "four_phonon_percent_of_heat_carrying_phonons_scattering": 15, "tunnelling_percent_of_conductivity": 9}, "structure": {"cell": {"a": 7.955, "b": 13.778, "c": 8.254, "beta": 108.76}, "sites": [["Ba", "4i", 0.2528, 0, 0.789], ["Ba", "8j", 0.2321, 0.1617, 0.2112], ["Ir", "2a", 0, 0, 0], ["P", "4g", 0, 0.3335, 0], ["Br", "2d", 0, 0.5, 0.5], ["Br", "4h", 0, 0.1686, 0.5]], "relaxed_in": "r²SCAN+rVV10", "starting_structure": "a calculated one from the Alexandria database"}, "ground_state": {"method": "r²SCAN+rVV10", "program": "dft", "energy_above_hull_meV_per_atom": 1, "magnetic_order": "none"}, "notes_on_the_results": {"notes": ["The direction of the lowest principal value lies 3° from the normal to a and b.", "The conductivity would be 26% higher without four-phonon scattering, and unchanged in the relaxation-time approximation.", "Our own correction for the longest sound waves, which phono3py's mesh samples poorly, gives 7% of the conductivity.", "The grains' walls are taken to scatter every phonon. The conductivity in grains includes 0.12 W/(m K) of tunnelling, which was calculated again with the walls' scattering added to the modes' widths. The values by axis within one grain include tunnelling.", "Tunnelling isn't calculated again for the mean values without four-phonon scattering and with one isotope of each element, but is held at 0.12 W/(m K).", "By the fitted force constants, the lowest optical mode at Γ is 56 cm⁻¹, with 71% of its kinetic energy on Ir and 19% on Ba; and the lowest mode of the waves that double the cell, at q = (0, 0, 1/2), is 32 cm⁻¹, moving the atoms mostly along a, with 72% of its kinetic energy on Ba (46% on Ba2 and 26% on Ba1) and 23% on Ir. Under 40 cm⁻¹ the fit can be off by tens of cm⁻¹, and can hide a weak instability. A mode can be low because its atoms are heavy, so these shares needn't show which atom is held most loosely.", "A separate calculation of its harmonic spectrum, by frozen waves, found no imaginary mode at its own wavevectors."]}, "run_times": {"this_property": ["Drawing of randomly displaced supercells: 1 s on 4 vCPUs (AMD EPYC).", "r²SCAN+rVV10 single point, 122 runs: from 4 s (36 atoms, 4 k-points) to 38 s (48 atoms, 4 k-points) on 16 vCPUs, summing to 22 min.", "r²SCAN DFPT permittivity and Born charges with their ground state (12 atoms, 32 k-points, further k-points of its own for the field's response): 48 s on 16 vCPUs (Intel Xeon).", "phono3py and FourPhonon, phonon Boltzmann transport with three-phonon scattering and randomly sampled four-phonon processes, after a fit of force constants to given forces (12 atoms, 810 three-phonon q-points): 6.5 min on 16 vCPUs (AMD EPYC).", "Together these used 7.9 vCPU-hours."]}}